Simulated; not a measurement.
{"formula": "La3TlC", "space_group": "Pm-3m", "property": "Bader charges", "method": {"name": "r²SCAN, with Bader's analysis of the density", "program": "our DFT code", "known_error": "In our tests on over 100 crystals, our DFT code's and VASP's mean charges of an element differed by 0.01 e in the median, and by about 0.3 e at most, in perchlorates, where our DFT code's match a calculation with all the electrons."}, "notes": ["A Bader charge is not an oxidation state: in a salt it's usually smaller, and in an alloy it also counts how the atoms share the space.", "Our own script averages the atoms' charges, and gives any maximum of the density on a bond between two like atoms of a non-metal or metalloid to those atoms.", "Electrons between the atoms, as in an electride, count as an atom's unless the density has a maximum there.", "The values leave out spin–orbit coupling."], "values": {"mean_charges_e": {"La": 1.34, "Tl": -2.02, "C": -2.01}, "mean_basin_volumes_Å3": {"La": 25.7, "Tl": 48.7, "C": 18.3}}, "structure": {"cell": {"a": 5.244}, "sites": [["La", "3c", 0, 0.5, 0.5], ["Tl", "1a", 0, 0, 0], ["C", "1b", 0.5, 0.5, 0.5]], "relaxed_in": "r²SCAN", "starting_structure": "a calculated one from the Materials Project"}, "ground_state": {"method": "r²SCAN", "program": "our DFT code", "energy_above_hull_meV_per_atom": 0, "magnetic_order": "none"}, "run_times": {"this_property": ["Our DFT code, r²SCAN single point with Bader charges (5 atoms, 686 k-points): 9 s on 4 vCPUs (AMD EPYC)."]}}